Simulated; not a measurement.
{"material": "α-In₂Se₃-type In₂S₃ (fourfold side down) on α-In₂Se₃-type In₂S₃ (fourfold side up), antiparallel", "series": ["α-In₂Se₃-type In₂S₃ (fourfold side down) on α-In₂Se₃-type In₂S₃ (fourfold side up), antiparallel: the biaxial strain changes", "α-In₂Se₃-type In₂S₃ (fourfold side down) on α-In₂Se₃-type In₂S₃ (fourfold side up), antiparallel: the vertical pressure changes", "One layer on α-In₂Se₃-type In₂S₃ (fourfold side up), antiparallel, on a common lattice: the upper layer changes", "α-In₂Se₃-type In₂S₃ (fourfold side down) on one layer, antiparallel, on a common lattice: the lower layer changes", "Bilayers of one compound, of α-In₂Se₃'s type, in which one layer is the mirror image of the other: the compound changes"], "method": "Plane-wave PAW DFT in VASP, with static nuclei and a dipole correction, for a free-standing stack. It's relaxed in r²SCAN+rVV10 at 380 eV and 12×12 k-points, and again in each of rev-vdW-DF2, optB86b-vdW and LDA, on that method's own lattice. The lattice is the lone layer's. HSE06-D3(BJ) gives single points on the r²SCAN+rVV10 structures, at 350 eV and 6×6 k-points. Levels are generalised Kohn–Sham ones, on the mesh and the lines of symmetry, or for HSE06 on its mesh and at the main method's edges and valleys. Spin–orbit coupling is left out unless it's named, and starts with spin were tried in r²SCAN+rVV10. Each layer's type of structure is assumed, and it may never have been made in that form. The whole upper layer is shifted along the cell's long diagonal, and at each shift only its mean place in the plane is held. Each stacking keeps its symmetry, which in the hollows is threefold. Barriers and stresses are read from a Fourier series through those energies and slopes. Real bilayers switch by moving their walls, so the barrier gives no coercive field. The FFT grids are set by hand, so that compared runs share them, and VASP warns wherever one is under its accurate size.", "definitions": "In the eclipsed stacking the facing anions lie over each other, and the hollow ones are a third and two thirds of the cell's long diagonal from it. A stacking's letters are its planes' sites from the bottom, with capitals for the anions and a space between layers. Two layers are parallel if the sites run the same way from the first plane of each to its second. The binding energy is against the layers alone on the same lattice, per area of one interface, and a spacing is between the facing planes of atoms. The potential's step is the electrostatic potential in the vacuum above less that below, and so is positive where the dipole points up. An electron's vacuum level is that much higher below than above. The polarisation is the dipole per area, which is ε₀ times the step. The moved electrons are those that cross the middle of a gap as the layers are put together.", "known_errors": ["Against measurements, r²SCAN+rVV10's mean absolute error, as a share of their mean, is 16% for the steps of BN's and four dichalcogenides' parallel stacks of 2 to 6 layers (chiefly Wang et al., arXiv:2108.07659, and Cao et al., arXiv:2407.20303; 14 values, mostly too low; 18% in changes between like cases, with 13 of 16 the right way; mark met); 2.8% for a BN bilayer's steps up to 1.7 GPa (arXiv:2609.30491; 5 values, mostly too high; 13% in changes between like cases, with 10 of 10 the right way; mark met); 6% for the splittings at K between the layers of WSe₂ (2 values; 36% in changes between like cases, with 1 of 1 the right way; mark met); 7% for bilayers' shear modes (10 values, mostly too low; 29% in changes between like cases, with 4 of 4 the right way; mark met); 6% for their breathing modes (7 values, mostly too low; 48% in changes between like cases, with 5 of 5 the right way; mark met); 51% for a shear wall's width in WS₂ (Weston et al., arXiv:1911.12664, who don't define it; 1 value, too high; mark missed); 0.3% for hexagonal layers' lattice constants, against their bulk crystals' (11 values, mostly too high; 2.2% in changes between like cases, with 53 of 53 the right way; mark met); 1.6% for the distances between layers' middles, against their bulk crystals' (13 values, mostly too high; 3.4% in changes between like cases, with 67 of 67 the right way; mark met). The marks are our own, and were set beforehand.", "Barriers and binding energies weren't checked against measurements. In an early sample of these bilayers, the bridge's energy differs from the RPA's by 6% (40 cases, and 30% at worst) in r²SCAN+rVV10, and by 77% (40 cases, mostly above, and 124% at worst) in HSE06-D3(BJ). Neither the RPA nor HSE06-D3(BJ) has its own spacings, on which that energy depends steeply.", "The LDA has no long-range dispersion. Its binding energies in an early sample of bilayers differ from r²SCAN+rVV10's by 34% (144 cases, mostly below, and 50% at worst).", "In an early sample, Quantum ESPRESSO differs from VASP by 7% (47 cases, mostly below, and at worst −9.9 against +1.9 mV) in the step, and 11% (56 cases, mostly below, and 18% at worst) in the bridge's energy. Each such percentage is the sum of the differences' sizes over the sum of the values'. A later case can differ by more than the sample's worst.", "A Janus layer's own step differs between the codes through Quantum ESPRESSO's potentials, which were made for PBE. In one MoSSe layer its step is 11% under VASP's with PseudoDojo's and 5% over with SG15's, while harder potentials move VASP's by under 2%.", "Band edges and gaps weren't checked against measurements. These methods' gaps, HSE06's included, are usually under a free layer's quasiparticle gap.", "Sliding needn't be the easiest way out of a hollow, since a layer of this type can also change into its β form. "], "doubts": ["Some of these results are doubtful; see the notes after them."], "layers_from_the_bottom": [{"layer": "α-In₂Se₃-type In₂S₃ (fourfold side up)", "structure": "of α-In₂Se₃'s type", "r²SCAN+rVV10": {"own_lattice_constant_A": 3.868, "strain_percent": 0.0, "size_of_its_own_step_V": 1.64}}, {"layer": "α-In₂Se₃-type In₂S₃ (fourfold side down)", "structure": "of α-In₂Se₃'s type", "r²SCAN+rVV10": {"own_lattice_constant_A": 3.868, "strain_percent": 0.0, "size_of_its_own_step_V": 1.64}}], "symmetry": "The two hollow stackings are each other's mirror images, with the same energy and opposite dipoles. So only the first is listed, and the bridge and the eclipsed stacking have no vertical dipole.", "lattice_constant_A": {"r²SCAN+rVV10": 3.868, "rev-vdW-DF2": 3.891, "optB86b-vdW": 3.882, "LDA": 3.824}, "binding_energy_in_the_lower_hollow_meV_per_A2": {"r²SCAN+rVV10": 15.44, "LDA": 9.38}, "stackings": {"first hollow": {"sites": "AcBbA BcCaB", "spacing_A": {"r²SCAN+rVV10": 3.029, "rev-vdW-DF2": 2.973, "optB86b-vdW": 2.969, "LDA": 2.815}, "potential's_step_mV": {"r²SCAN+rVV10": 19.6, "rev-vdW-DF2": 10.7, "optB86b-vdW": 10.9, "LDA": 9.2, "HSE06-D3(BJ)": 22.3}, "upward_force_left_on_the_upper_layer_eV_per_A_per_cell": {"HSE06-D3(BJ)": -0.073}, "electrons_moved_up_1e12_per_cm2": {"r²SCAN+rVV10": [-0.02]}, "rise_of_the_mean_potential_at_the_atoms_between_the_layers_mV": {"r²SCAN+rVV10": 18.8, "rev-vdW-DF2": 10.0, "rev-vdW-DF2 with spin–orbit coupling": 9.9, "optB86b-vdW": 10.3, "LDA": 8.0, "HSE06": 21.7}, "shear_mode_of_rigid_layers_per_cm": {"r²SCAN+rVV10": 14.8, "rev-vdW-DF2": 14.4, "optB86b-vdW": 14.6, "LDA": 16.0}, "breathing_mode_of_rigid_layers_per_cm": {"r²SCAN+rVV10": 25.4, "rev-vdW-DF2": 24.8, "optB86b-vdW": 25.1, "LDA": 26.7}, "gap_eV": {"r²SCAN+rVV10": 1.385, "rev-vdW-DF2": 0.897, "rev-vdW-DF2 with spin–orbit coupling": 0.896, "optB86b-vdW": 0.935, "LDA": 0.915, "HSE06": 1.845}, "valence_and_conduction_edges_against_the_vacuum_above_eV": {"r²SCAN+rVV10": [-7.39, -6.005], "rev-vdW-DF2": [-7.177, -6.28], "rev-vdW-DF2 with spin–orbit coupling": [-7.174, -6.278], "optB86b-vdW": [-7.144, -6.209], "LDA": [-7.161, -6.245], "HSE06": [-7.724, -5.879]}, "their_places": {"r²SCAN+rVV10": ["0.25 of the way from Γ to M, with 100% and 0% on the layers from the bottom", "Γ, with 47% and 53% on the layers from the bottom"], "rev-vdW-DF2 with spin–orbit coupling": ["0.29 of the way from Γ to M, with 99% and 1% on the layers from the bottom", "Γ, with 48% and 52% on the layers from the bottom"], "HSE06": ["0.25 of the way from Γ to M, with 100% and 0% on the layers from the bottom", "Γ, with 47% and 53% on the layers from the bottom"]}}, "bridge": {"sites": "midway between the hollows", "energy_over_the_first_hollow_meV_per_cell": {"r²SCAN+rVV10": 20.21, "LDA": 20.57, "HSE06-D3(BJ)": 27.97}, "spacing_A": {"r²SCAN+rVV10": 3.165, "LDA": 2.975}, "upward_force_left_on_the_upper_layer_eV_per_A_per_cell": {"HSE06-D3(BJ)": -0.072}}, "eclipsed": {"sites": "AcBbA AbBcA", "energy_over_the_first_hollow_meV_per_cell": {"r²SCAN+rVV10": 88.88, "optB86b-vdW": 92.43, "LDA": 77.41, "HSE06-D3(BJ)": 130.26}, "spacing_A": {"r²SCAN+rVV10": 3.8, "rev-vdW-DF2": 3.69, "optB86b-vdW": 3.685, "LDA": 3.681}, "upward_force_left_on_the_upper_layer_eV_per_A_per_cell": {"HSE06-D3(BJ)": -0.069}}}, "sliding_between_the_hollows": {"change_in_the_step_from_the_first_to_the_second_mV": {"r²SCAN+rVV10": -39.1, "rev-vdW-DF2": -21.5, "optB86b-vdW": -21.8, "LDA": -18.4, "HSE06-D3(BJ)": -44.6}, "half_the_change_in_polarisation_pC_per_m": {"r²SCAN+rVV10": 0.173, "rev-vdW-DF2": 0.095, "optB86b-vdW": 0.097, "LDA": 0.082, "HSE06-D3(BJ)": 0.198}, "methods_agree_on_that_change's_sign": "yes", "barrier_from_the_lower_hollow_meV_per_cell": {"r²SCAN+rVV10": 20.21, "LDA": 20.57}, "barrier_from_the_lower_hollow_meV_per_A2": {"r²SCAN+rVV10": 1.56, "LDA": 1.624}, "largest_shear_stress_out_of_the_lower_hollow_MPa": {"r²SCAN+rVV10": 347.0, "optB86b-vdW": 340.0, "LDA": 371.0}}, "lone_wall_between_opposite_domains": {"model": "These are worked out from each method's sliding curve and the layer's stiffness, by the continuum Frenkel–Kontorova model of two flat sheets that share the strain, and not from a cell with a wall in it. A shear wall runs along the slip, and a tensile one across it. The width is the slip over its steepest gradient.", "layer's_C11_and_C12_N_per_m": {"r²SCAN+rVV10": [87.1, 32.7], "rev-vdW-DF2": [78.2, 28.0], "optB86b-vdW": [78.9, 28.6], "LDA": [82.9, 33.3]}, "shear_wall's_energy_eV_per_nm": {"r²SCAN+rVV10": 0.736, "rev-vdW-DF2": 0.703, "optB86b-vdW": 0.707, "LDA": 0.717}, "shear_wall's_width_nm": {"r²SCAN+rVV10": 3.68, "rev-vdW-DF2": 3.59, "optB86b-vdW": 3.54, "LDA": 3.41}, "tensile_wall's_energy_eV_per_nm": {"r²SCAN+rVV10": 1.317, "rev-vdW-DF2": 1.241, "optB86b-vdW": 1.253, "LDA": 1.311}, "tensile_wall's_width_nm": {"r²SCAN+rVV10": 6.59, "rev-vdW-DF2": 6.33, "optB86b-vdW": 6.28, "LDA": 6.23}}, "r²SCAN+rVV10_along_the_long_diagonal": {"shift_from_the_eclipsed_stacking_A": [0.0, 2.233, 2.791, 3.349], "energy_meV_per_cell": [88.88, 0.0, 10.21, 20.21], "spacing_A": [3.8, 3.029, 3.083, 3.165], "potential's_step_mV": [0.0, 19.6, 17.5, 0.0]}, "r²SCAN+rVV10_structure_in_the_first_hollow": {"cell_A": [[3.3495, -1.9338, 0.0], [3.3495, 1.9338, 0.0], [0.0, 0.0, 30.0]], "fractional_positions": {"S": "0.0000 0.0000 0.2376; 0.3333 0.3333 0.3320; 0.0000 0.0000 0.4495; 0.3333 0.3333 0.5505; 0.6667 0.6667 0.6680; 0.3333 0.3333 0.7624", "In": "0.6667 0.6667 0.2777; 0.3333 0.3333 0.4114; 0.6667 0.6667 0.5886; 0.0000 0.0000 0.7223"}}, "notes_on_the_results": {"doubts": ["A layer's own planes slip into another stacking at these shifts from the eclipsed one, with these energies a cell over the first hollow: in r²SCAN+rVV10 at 1.1 Å (−30 meV); in rev-vdW-DF2 at 1.1 Å (−38 meV); in optB86b-vdW at 1.1 Å (−52 meV). Holding its mean place shears it, which can set that off. Those points are left out below, and where one lies between the hollows no barrier, stress or wall is given. In the hollows the layers may keep their form only by symmetry."]}, "run_times": ["r²SCAN+rVV10 relaxation in VASP, 3 runs (5 atoms): 184 to 215 s each on 8 vCPUs (AMD EPYC).", "r²SCAN+rVV10 relaxation in VASP, 13 runs (5 to 10 atoms): 323 to 2,373 s each on 16 vCPUs (AMD EPYC, Intel Xeon).", "r²SCAN+rVV10 single point and bands in VASP (10 atoms): 319 s on 16 vCPUs (Intel Xeon).", "r²SCAN+rVV10 single points in VASP (10 atoms): 1,516 s on 16 vCPUs (Intel Xeon).", "rev-vdW-DF2 relaxation in VASP, 6 runs (5 to 10 atoms): 113 to 422 s each on 8 vCPUs (AMD EPYC, Intel Xeon).", "rev-vdW-DF2 relaxation in VASP, 5 runs (10 atoms): 647 to 1,955 s each on 16 vCPUs (AMD EPYC, Intel Xeon).", "rev-vdW-DF2 single point and bands in VASP (10 atoms): 170 s on 16 vCPUs (AMD EPYC).", "rev-vdW-DF2 single point and bands with spin–orbit coupling in VASP (10 atoms): 579 s on 32 vCPUs (AMD EPYC).", "rev-vdW-DF2 single points in VASP (10 atoms): 953 s on 8 vCPUs (AMD EPYC).", "optB86b-vdW relaxation in VASP, 6 runs (5 to 10 atoms): 209 to 359 s each on 8 vCPUs (AMD EPYC, Intel Xeon).", "optB86b-vdW relaxation in VASP, 4 runs (10 atoms): 494 to 1,913 s each on 16 vCPUs (AMD EPYC, Intel Xeon).", "optB86b-vdW single point and bands in VASP (10 atoms): 152 s on 16 vCPUs (Intel Xeon).", "optB86b-vdW single points in VASP (10 atoms): 880 s on 8 vCPUs (AMD EPYC).", "LDA relaxation in VASP, 6 runs (5 to 10 atoms): 53 to 392 s each on 8 vCPUs (AMD EPYC, Intel Xeon).", "LDA relaxation in VASP, 3 runs (10 atoms): 386 to 930 s each on 16 vCPUs (AMD EPYC, Intel Xeon).", "LDA single point and bands in VASP (10 atoms): 94 s on 16 vCPUs (AMD EPYC).", "LDA single points in VASP (10 atoms): 669 s on 8 vCPUs (AMD EPYC).", "HSE06-D3(BJ) single point in VASP, 3 runs (10 atoms): 882 to 2,099 s each on 32 vCPUs (AMD EPYC, Intel Xeon).", "r²SCAN+rVV10 single points with spin in VASP (10 atoms): 775 s on 16 vCPUs (AMD EPYC).", "r²SCAN+rVV10 single points of the layers, together and alone, in VASP (10 atoms): 376 s on 16 vCPUs (AMD EPYC)."]}